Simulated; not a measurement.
{"material": "amorphous SiO₂/largely crystalline HfO₂ with an oxide layer of 50% La and 50% Pm", "family": "dipole layers between amorphous silica and largely crystalline hafnia", "design": {"dopant": "La", "codopant": "Pm", "share": 50}, "added_cations_1e14_per_cm2": {"La": 3.63, "Pm": 3.63}, "method": "Learned potentials made this structure. NEP89 quenched the two films, and PET-MAD relaxed them, and then, with every mass set to 25 u, melted the middle of the stack at 5000 K, held it at 3200 K for 4.5 ps, cooled it to 1400 K in 9 ps and then to 100 K, and relaxed it. r²SCAN in our DFT code at 500 eV (PAW, Γ point, dipole correction) then relaxed it for up to 12 steps, towards 0.12 eV/Å. Atoms tagged 0 stayed where the potentials put them, and those tagged 2 moved as one body. The undoped stacks' and crystalline oxides' values were calculated beforehand in our DFT code, with the same PAW files. A threshold shift is the vacuum step of a blank, which is the same stack with a layer of HfO₂, less this stack's. The learned potential is poor for open 4f shells, so it melted La in place of Pm, and only the DFT relaxation tells the two apart. There Pm is trivalent, with its 4f electrons held in the core, so their levels are left out of the gap.", "check_against_measurements": "This method missed its check: for six elements, differences between mean shifts were 0.32 V off, where 0.25 was allowed and predicting no change gives 0.44. That supports a large change's direction, and not its size. The other quantities are unchecked. No measured shift was compared for Pm.", "limits": "There is no silicon channel, gate metal or fixed charge, and the layer was put at the interface by hand. The potentials have no explicit long-range electrostatics. PET-MAD's energies favour large dipoles more than r²SCAN's do, so it probably exaggerates differences between layers. The slab's free faces can set its gap. The melt's height is fixed by an assumed volume for each oxide, which the added thickness mostly repeats.", "note": "This is one small glass. Its step scatters from glass to glass by 0.6 to 1.2 V, depending on the layer, so only the mean of many is a prediction. A state's shares are as our DFT code divides it among the atoms, and another division would give other shares.", "caution": "Some of these results are doubtful; see the notes after them.", "zero_of_the_shifts": "The blank only adds HfO₂ to HfO₂, which should shift nothing, yet its vacuum step lies 0.26 ± 0.05 V from that of the stack with no layer, for an unknown cause. So the zero of these shifts is unsure by about that much, and those from the blank were mostly more negative than the measured ones.", "threshold_shift_of_all_cells_V": {"mean": -0.675, "standard_error": 0.064, "cells": 128, "mean_from_the_stack_with_no_layer": -0.411}, "r2SCAN": {"vacuum_step_hafnia_less_silica_eV": -0.14, "slab_gap_eV": 3.854, "highest_filled_state_shares": {"O": 0.95, "Si": 0.0, "Hf": 0.05, "La": 0.0, "Pm": 0.0}, "lowest_empty_state_shares": {"O": 0.44, "Si": 0.03, "Hf": 0.08, "La": 0.4, "Pm": 0.06}, "threshold_shift_V": -0.858, "largest_force_left_eV_per_angstrom": 0.117, "dopants": {"La": {"effective_coordination_number": 4.94, "oxygen_bond_angstrom": 2.401, "share_of_its_oxygens_on_Si": 0.47, "share_of_its_oxygens_on_Hf": 0.65}, "Pm": {"effective_coordination_number": 5.2, "oxygen_bond_angstrom": 2.362, "share_of_its_oxygens_on_Si": 0.5, "share_of_its_oxygens_on_Hf": 0.65}}, "Si_O_Si_bridges": 40, "oxygens_on_one_Si": 16, "O_O_bonds": 0}, "structure_from_the_learned_potentials": {"cell_angstrom": [10.5, 10.5, 30.0], "elements": "O O Si Si Si Si O Si O O O Si O O O O O O O O Si Si Si Si O O O O O O O Si O O O O O O Si O Si O O O Si Si Si Si O O Si Si Si O O O Si O O O O O O Si Si Si O O O O O O Hf O O O Hf O Hf O O Hf Hf O Hf O O O O Hf O Hf Hf O O O O O O O O O O O O O O O O Hf O O Hf Hf O Hf O O O O Hf Hf Hf O Hf Hf Hf Hf O O O O O O Hf O O O O Hf Hf O O Hf O O O La La La O Pm O O O Pm O O La Pm O O O Pm", "tags": "01000011111001110101001001000010001001101101101111101111101100010011000011211122222122212221112211222121211111121222211212121221121122211211212111111111111111111111", "positions_angstrom": [[1.488, 1.186, 7.196], [5.968, 8.056, 14.981], [5.208, 3.607, 6.54], [2.001, 6.512, 8.761], [0.108, 1.765, 7.891], [2.524, 10.424, 6.97], [8.713, 3.982, 11.982], [3.737, 0.215, 17.13], [1.302, 4.475, 14.145], [5.999, 2.291, 15.488], [6.735, 3.95, 10.164], [10.142, 4.735, 8.191], [2.964, 9.984, 8.489], [9.956, 8.026, 10.101], [4.847, 9.365, 10.146], [6.178, 9.71, 12.381], [0.076, 7.246, 5.397], [7.306, 8.15, 10.676], [6.92, 10.474, 6.409], [5.051, 7.37, 11.819], [5.449, 0.636, 6.743], [6.545, 5.991, 6.682], [2.858, 4.985, 14.391], [3.738, 6.014, 6.405], [5.057, 3.62, 8.157], [4.651, 5.203, 10.438], [7.717, 6.801, 5.926], [5.443, 2.107, 6.064], [2.614, 6.814, 5.573], [1.752, 9.341, 6.039], [1.992, 7.099, 10.244], [5.653, 4.68, 9.22], [9.348, 0.839, 7.382], [1.266, 7.563, 7.765], [9.099, 10.215, 10.879], [9.539, 5.99, 7.37], [3.376, 6.123, 7.99], [2.643, 0.438, 12.812], [8.264, 3.68, 10.49], [9.103, 8.836, 6.512], [4.522, 2.794, 15.936], [3.666, 1.236, 10.41], [10.342, 3.314, 7.41], [0.656, 9.789, 14.297], [4.788, 5.787, 12.014], [9.23, 7.217, 6.326], [3.438, 1.649, 11.993], [5.832, 8.672, 11.232], [4.865, 1.766, 12.746], [9.269, 4.474, 9.509], [9.645, 1.202, 10.661], [4.172, 0.146, 9.368], [2.009, 9.521, 13.34], [5.989, 5.154, 12.906], [0.205, 6.423, 12.068], [10.304, 1.684, 12.057], [0.693, 7.623, 11.155], [7.96, 9.428, 8.606], [2.546, 2.961, 11.952], [0.244, 1.572, 9.502], [6.523, 4.466, 6.114], [3.907, 4.44, 5.977], [3.986, 0.092, 6.223], [8.577, 8.912, 10.035], [1.427, 7.761, 6.148], [8.323, 10.082, 7.18], [3.399, 5.562, 12.923], [2.761, 5.983, 15.668], [5.176, 6.732, 6.215], [1.083, 5.178, 8.801], [6.45, 5.825, 8.333], [5.37, 0.556, 8.362], [9.11, 9.799, 19.127], [3.712, 8.656, 19.344], [7.454, 4.393, 22.781], [7.555, 5.928, 18.89], [5.596, 9.795, 19.341], [3.771, 0.713, 18.674], [7.455, 8.174, 24.16], [0.46, 6.928, 22.578], [3.955, 4.399, 22.79], [5.705, 5.51, 23.064], [3.953, 8.177, 24.166], [5.122, 9.856, 17.032], [5.705, 0.266, 23.072], [0.455, 4.398, 22.79], [9.204, 1.628, 24.553], [10.319, 2.199, 15.214], [2.204, 1.633, 24.56], [3.954, 2.929, 24.184], [5.705, 1.63, 24.55], [0.391, 1.833, 20.519], [7.412, 7.199, 20.467], [0.354, 0.654, 18.877], [2.205, 9.325, 24.597], [2.204, 4.078, 24.603], [9.23, 5.713, 20.871], [3.827, 3.726, 14.802], [9.201, 4.074, 24.602], [0.457, 9.652, 22.78], [3.947, 1.68, 22.597], [7.287, 8.728, 18.939], [2.203, 6.883, 24.544], [7.759, 3.718, 17.673], [7.453, 1.676, 22.595], [6.19, 3.288, 19.791], [2.423, 9.742, 17.06], [6.016, 5.716, 16.473], [7.553, 0.771, 18.755], [7.362, 1.91, 20.469], [3.658, 1.37, 15.995], [3.943, 6.928, 22.58], [9.17, 4.622, 18.9], [0.456, 8.175, 24.165], [5.707, 9.321, 24.592], [2.205, 0.271, 23.078], [7.455, 9.648, 22.774], [9.183, 8.282, 20.547], [9.174, 3.0, 20.092], [3.953, 9.652, 22.78], [0.314, 7.005, 20.433], [0.454, 2.928, 24.185], [5.989, 4.647, 18.322], [9.206, 6.878, 24.532], [2.098, 10.009, 19.221], [9.205, 5.509, 23.064], [2.204, 5.515, 23.069], [4.149, 6.948, 20.479], [5.894, 0.498, 20.867], [5.708, 4.075, 24.603], [9.733, 6.353, 15.623], [1.941, 0.388, 20.959], [5.703, 6.881, 24.531], [0.456, 1.68, 22.598], [7.454, 2.926, 24.181], [2.227, 6.182, 20.744], [9.145, 0.519, 20.908], [9.203, 9.319, 24.59], [8.337, 4.033, 14.823], [9.987, 0.896, 13.878], [9.206, 0.265, 23.073], [5.761, 5.804, 20.934], [7.453, 6.922, 22.576], [10.178, 4.381, 15.445], [4.288, 5.926, 18.685], [8.092, 0.872, 14.247], [1.554, 3.272, 19.948], [7.379, 6.312, 14.768], [4.464, 7.411, 16.523], [5.249, 10.162, 14.27], [0.724, 8.529, 19.054], [8.18, 1.765, 16.606], [4.444, 3.498, 17.384], [8.344, 2.071, 10.26], [5.693, 8.314, 20.753], [0.785, 4.264, 11.758], [10.437, 3.893, 17.341], [0.263, 5.937, 18.746], [0.426, 8.292, 16.408], [6.803, 2.955, 13.246], [9.376, 9.651, 17.092], [1.333, 8.851, 12.004], [3.13, 8.832, 14.25], [2.252, 4.517, 18.391]]}, "structure_after_r2SCAN": {"cell_angstrom": [10.5, 10.5, 30.0], "elements": "O O Si Si Si Si O Si O O O Si O O O O O O O O Si Si Si Si O O O O O O O Si O O O O O O Si O Si O O O Si Si Si Si O O Si Si Si O O O Si O O O O O O Si Si Si O O O O O O Hf O O O Hf O Hf O O Hf Hf O Hf O O O O Hf O Hf Hf O O O O O O O O O O O O O O O O Hf O O Hf Hf O Hf O O O O Hf Hf Hf O Hf Hf Hf Hf O O O O O O Hf O O O O Hf Hf O O Hf O O O La La La O Pm O O O Pm O O La Pm O O O Pm", "tags": "01000011111001110101001001000010001001101101101111101111101100010011000011211122222122212221112211222121211111121222211212121221121122211211212111111111111111111111", "positions_angstrom": [[1.488, 1.186, 7.196], [5.82, 8.473, 14.835], [5.208, 3.607, 6.54], [2.001, 6.512, 8.761], [0.108, 1.765, 7.891], [2.524, 10.424, 6.97], [8.645, 3.943, 11.942], [3.332, 0.643, 16.732], [1.085, 4.606, 13.82], [5.768, 2.734, 15.355], [6.687, 3.927, 10.192], [10.142, 4.735, 8.191], [2.964, 9.984, 8.489], [9.978, 8.073, 10.034], [4.84, 9.38, 10.123], [6.22, 9.864, 12.29], [0.076, 7.246, 5.397], [7.322, 8.176, 10.691], [6.92, 10.474, 6.409], [5.044, 7.499, 11.804], [5.449, 0.636, 6.743], [6.545, 5.991, 6.682], [2.572, 5.247, 14.132], [3.738, 6.014, 6.405], [5.057, 3.62, 8.157], [4.63, 5.302, 10.362], [7.717, 6.801, 5.926], [5.443, 2.107, 6.064], [2.614, 6.814, 5.573], [1.752, 9.341, 6.039], [2.021, 7.152, 10.212], [5.653, 4.68, 9.22], [9.348, 0.839, 7.382], [1.266, 7.563, 7.765], [9.1, 10.234, 10.876], [9.539, 5.99, 7.37], [3.376, 6.123, 7.99], [2.501, 0.662, 12.617], [8.227, 3.641, 10.443], [9.103, 8.836, 6.512], [4.251, 3.22, 15.723], [3.664, 1.313, 10.305], [10.342, 3.314, 7.41], [0.499, 10.038, 14.112], [4.642, 5.945, 11.907], [9.23, 7.217, 6.326], [3.348, 1.846, 11.829], [5.857, 8.768, 11.216], [4.767, 2.008, 12.598], [9.263, 4.473, 9.514], [9.635, 1.217, 10.641], [4.172, 0.146, 9.368], [1.895, 9.769, 13.217], [5.8, 5.292, 12.828], [0.179, 6.431, 11.931], [10.224, 1.771, 12.04], [0.706, 7.668, 11.102], [7.96, 9.428, 8.606], [2.486, 3.17, 11.655], [0.258, 1.574, 9.5], [6.523, 4.466, 6.114], [3.907, 4.44, 5.977], [3.986, 0.092, 6.223], [8.589, 8.929, 10.031], [1.427, 7.761, 6.148], [8.323, 10.082, 7.18], [3.198, 5.867, 12.725], [2.287, 6.207, 15.422], [5.176, 6.732, 6.215], [1.083, 5.178, 8.801], [6.45, 5.825, 8.333], [5.37, 0.556, 8.362], [8.7, 10.414, 18.727], [3.194, 9.268, 19.068], [7.026, 5.038, 22.355], [7.156, 6.57, 18.468], [5.112, 10.358, 18.976], [3.388, 1.239, 18.247], [7.027, 8.819, 23.734], [0.032, 7.572, 22.152], [3.527, 5.044, 22.364], [5.277, 6.155, 22.638], [3.525, 8.822, 23.739], [4.686, 10.233, 16.708], [5.277, 0.911, 22.646], [0.027, 5.043, 22.364], [8.776, 2.273, 24.126], [10.068, 2.552, 15.037], [1.776, 2.278, 24.134], [3.526, 3.574, 23.758], [5.277, 2.275, 24.124], [-0.033, 2.489, 20.103], [6.985, 7.838, 20.04], [-0.08, 1.312, 18.446], [1.777, 9.97, 24.17], [1.777, 4.723, 24.177], [8.842, 6.33, 20.429], [3.635, 4.091, 14.512], [8.773, 4.718, 24.176], [0.03, 10.297, 22.354], [3.519, 2.325, 22.171], [6.859, 9.376, 18.566], [1.775, 7.528, 24.117], [7.357, 4.341, 17.385], [7.025, 2.32, 22.169], [5.757, 3.87, 19.476], [1.985, 10.24, 16.695], [5.527, 6.099, 16.134], [7.237, 1.422, 18.314], [6.966, 2.501, 20.054], [3.391, 1.797, 15.61], [3.515, 7.573, 22.153], [8.78, 5.246, 18.515], [0.029, 8.82, 23.739], [5.279, 9.966, 24.166], [1.777, 0.916, 22.652], [7.027, 10.293, 22.348], [8.756, 8.891, 20.141], [8.754, 3.639, 19.723], [3.525, 10.298, 22.354], [-0.104, 7.627, 20.022], [0.026, 3.573, 23.758], [5.551, 5.239, 18.062], [8.778, 7.523, 24.106], [1.648, 10.675, 18.822], [8.777, 6.154, 22.638], [1.776, 6.16, 22.643], [3.69, 7.548, 20.072], [5.49, 1.101, 20.438], [5.28, 4.72, 24.176], [9.431, 6.723, 15.252], [1.521, 1.055, 20.545], [5.275, 7.526, 24.104], [0.028, 2.325, 22.171], [7.027, 3.571, 23.754], [1.783, 6.757, 20.326], [8.739, 1.128, 20.496], [8.775, 9.964, 24.164], [8.087, 4.338, 14.662], [9.727, 1.113, 13.878], [8.778, 0.91, 22.647], [5.337, 6.403, 20.46], [7.025, 7.567, 22.15], [9.949, 4.788, 15.108], [3.799, 6.527, 18.269], [7.786, 1.256, 14.114], [1.115, 3.929, 19.551], [7.058, 6.638, 14.585], [4.022, 7.846, 16.063], [5.34, 10.595, 14.169], [0.285, 9.186, 18.718], [7.944, 2.438, 16.347], [4.027, 3.971, 17.133], [8.346, 2.06, 10.132], [5.249, 8.9, 20.355], [0.618, 4.28, 11.587], [10.091, 4.42, 17.019], [-0.117, 6.63, 18.246], [0.026, 8.626, 16.254], [6.635, 3.242, 13.14], [9.029, 10.173, 16.682], [1.301, 8.911, 11.949], [3.036, 9.137, 14.15], [1.845, 5.176, 18.017]]}, "notes_on_the_results": {"known_limit": "Where our DFT code holds a lanthanide's 4f shell in the core, it uses pslibrary's PAW files with an added f projector. That projector was set by agreement with VASP, so a repeat in VASP isn't wholly independent. "}, "run_times": ["melt and quench of 2 cells with the learned potential PET-MAD, 64 runs (164 atoms): 2,078 to 4,706 s each on 4 vCPUs (AMD EPYC, Intel Xeon).", "r²SCAN relaxation in our DFT code, 128 runs (164 atoms): 149 to 1,070 s each on 16 vCPUs (AMD EPYC, Intel Xeon).", "HSE06 single point in our DFT code, 4 runs (164 atoms): 526 to 915 s each on 16 vCPUs (AMD EPYC, Intel Xeon)."]}